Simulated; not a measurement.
{"formula": "K2As2Se3S", "space_group": "P1", "property": "Bader charges", "method": {"name": "r²SCAN+rVV10, with Bader's analysis of the density", "program": "our DFT code", "known_error": "In our tests on over 100 crystals, our DFT code's and VASP's mean charges of an element differed by 0.01 e in the median, and by about 0.3 e at most, in perchlorates, where our DFT code's match a calculation with all the electrons."}, "notes": ["Sites are numbered by element in the order of the structure's list, and are given only where an element's atoms differ by 0.05 e or more.", "A Bader charge is not an oxidation state: in a salt it's usually smaller, and in an alloy it also counts how the atoms share the space.", "Our own script averages the atoms' charges, and gives any maximum of the density on a bond between two like atoms of a non-metal or metalloid to those atoms.", "The remaining notes are on the crystal's structure and ground state.", "The gap in r²SCAN+rVV10 is typically 20 to 30% too narrow, by our tests."], "caution": "The crystal's structure or ground state is in some doubt; see the notes after the results.", "values": {"mean_charges_e": {"K": 0.82, "As": 0.6, "Se": -0.65, "S": -0.88}, "charges_of_unlike_sites_e": {"As1": 0.54, "As2": 0.67, "Se1": -0.59, "Se2": -0.7, "Se3": -0.66}, "mean_basin_volumes_Å3": {"K": 21.8, "As": 24.2, "Se": 36.9, "S": 34.7}}, "structure": {"cell": {"a": 6.261, "b": 6.508, "c": 6.777, "alpha": 114.98, "beta": 101.86, "gamma": 97.65}, "sites": [["K", "1a", 0, 0, 0], ["K", "1a", 0.3648, 0.7229, 0.4339], ["As", "1a", 0.6141, 0.4465, -0.039], ["As", "1a", 0.7888, 0.3263, 0.4605], ["Se", "1a", 0.4254, 0.2761, 0.5396], ["Se", "1a", 0.5134, 0.1013, -0.0042], ["Se", "1a", 0.9811, 0.4596, 0.9047], ["S", "1a", 0.8615, 0.6683, 0.4709]], "relaxed_in": "r²SCAN+rVV10", "starting_structure": "a calculated one from the Open Quantum Materials Database"}, "ground_state": {"method": "r²SCAN+rVV10", "program": "our DFT code", "energy_above_hull_meV_per_atom": 27, "magnetic_order": "none"}, "notes_on_the_results": {"notes": ["The remaining notes are on the crystal's structure and ground state.", "The crystal's relaxation moved far from the starting structure."]}, "run_times": {"this_property": ["Our DFT code, r²SCAN+rVV10 single point with Bader charges (8 atoms, 180 k-points): 30 s on 16 vCPUs (Intel Xeon)."]}}